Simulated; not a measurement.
{"formula": "ScInWO6", "space_group": "P-31c", "property": "orbital make-up of the electronic states", "method": {"name": "r²SCAN, with Löwdin's projections of the states", "program": "our DFT code", "known_error": "In our tests on 61 crystals, our DFT code and VASP agreed within 0.05 eV on a centre and 1 point on a share nine times in ten, but another choice of orbitals often changes a share by 10 to 60% of itself, and typically moves a centre by 0.1 eV, or by 0.3 for an early metal's d and 0.7 for a metal's p."}, "notes": ["Our DFT code projects the states on free atoms' orbitals, made orthogonal by Löwdin's method, and our own script averages over energy, so counts and shares are approximate.", "A shell's centre is the mean energy of the middle 80% of its filled states, over all its element's atoms, and its marks are the means around their 10% and 90% points. Its count includes its share of the bonds, so a formally empty shell has one too.", "What a shell has below the lowest energy that is counted, as in the 2s bands of N, O and F, is left out, so its count can be short.", "Energies are from the valence-band top, and states are counted down to −12 eV, or −17 for In 5s. A shell may have gaps between its marks, so its centre is a mean and needn't be a level. Weight in a distant band can pull a mark far out, and the centre too.", "The shares of the highest filled and the lowest empty state are means over any states that are degenerate with them. Those within 0.3 eV can differ, since a flatter band nearby can outweigh that state.", "The rest of the states lies in shells that aren't named, such as most elements' outer s, or in no orbital, as between the atoms. Most metals' empty p shells aren't projected on, so their neighbours' counts and shares take in part of that weight.", "The d shell of Sc is wide enough to take in part of the neighbours' states, so its weight in the filled states can be too high.", "These states are calculated without spin–orbit coupling, which would split In 5p and W 5d.", "The remaining notes are on the crystal's structure and ground state.", "In a wide-gap oxide of Ti, V, Nb, Ta, Mo or W, the gap in r²SCAN is typically 0 to 15% below the measured edge of absorption, by our tests."], "values": {"filled_shells": {"Sc 3d": {"electrons_per_atom": 1.2, "centre_eV": -2.56, "lower_mark_eV": -4.8, "upper_mark_eV": -0.8}, "In 5s": {"electrons_per_atom": 0.5, "centre_eV": -5.07, "lower_mark_eV": -6.0, "upper_mark_eV": -2.5}, "In 5p": {"electrons_per_atom": 0.7, "centre_eV": -3.56, "lower_mark_eV": -4.9, "upper_mark_eV": -1.5}, "W 5d": {"electrons_per_atom": 3.0, "centre_eV": -4.1, "lower_mark_eV": -5.3, "upper_mark_eV": -2.4}, "O 2p": {"electrons_per_atom": 4.9, "centre_eV": -2.16, "lower_mark_eV": -4.7, "upper_mark_eV": -0.4}}, "shares_within_0.3_eV_of_the_valence_band_top_percent": {"O 2p": 96, "Sc 3d": 2, "W 5d": 1, "the rest": 1}, "shares_within_0.3_eV_of_the_conduction_band_bottom_percent": {"W 5d": 50, "O 2p": 22, "In 5s": 17, "Sc 3d": 4, "In 5p": 3, "the rest": 4}, "shares_of_the_highest_filled_state_percent": {"O 2p": 98, "the rest": 1}, "shares_of_the_lowest_empty_state_percent": {"W 5d": 48, "In 5s": 21, "O 2p": 20, "In 5p": 4, "Sc 3d": 3, "the rest": 4}}, "structure": {"cell": {"a": 5.224, "c": 9.086}, "sites": [["Sc", "2c", "1/3", "2/3", 0.25], ["In", "2b", 0, 0, 0], ["W", "2d", "2/3", "1/3", 0.25], ["O", "12i", 0.0254, 0.3614, 0.6338]], "relaxed_in": "r²SCAN", "starting_structure": "a calculated one from the Alexandria database"}, "ground_state": {"method": "r²SCAN", "program": "our DFT code", "energy_above_hull_meV_per_atom": 34, "magnetic_order": "none"}, "run_times": {"this_property": ["Our DFT code, r²SCAN single point with density of states (18 atoms, 108 k-points, 864-point k-mesh for the density of states): 14 s on 16 vCPUs (AMD EPYC)."]}}